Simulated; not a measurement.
{"material": "Pm-3m BaMoO₃(100) on I4/mmm TiAl₃(001)", "family": "joints between two conductors", "design": {"substrate": "TiAl3", "film": "BaMoO3", "fit": 1}, "method": "Our DFT code. r²SCAN+rVV10 with PAW at 480 eV and a dipole correction, on two stoichiometric slabs that meet at one interface, in vacuum. Each slab is about 12 Å thick. The learned potential PET-MAD, with D3, thins the strained film, relaxes each slab's far face, and searches the placings of a few stored endings. It moves a magnetic metal, and some other magnets, only as a whole, and those thin as a usual metal does. For up to three pairs of endings, DFT then relaxes up to 6 Å on each side of the interface, with the rest of the film rigid, and the same atoms of each slab alone. The values are those of the pair with the highest work of separation less the cost of its two cuts, which is the potential's less what the bare slabs gain in DFT. The crystals were relaxed once beforehand in VASP's r²SCAN+rVV10, and PET-MAD ranked their faces.", "check_against_measurements": {"summary": "The works were compared with published values for 30 pairs. The 6 pairs of solid elements, whose values rest on estimated surface energies, were 0.27 J/m² off (root mean square), but the 24 of a metal on a carbide, nitride or boride, mostly measured as liquid drops and then raised by 28% (the median by which the solid metals' calculated surface energies exceed their liquids' measured surface tensions), were 1.3 J/m² too high on average, and their differences hardly beat predicting none (1.15 against 1.26 J/m²). The work functions of 41 faces, nearly all of elements, were 0.31 eV off, and 0.11 eV too low on average. Works between other compounds, and the distance, are unchecked. About a fifth of the library was added after this comparison: most of its magnets, ordered alloys and semimetals, every crystal of over 24 atoms, and those with Pr, Nd or a noble gas.", "properties": {"work of separation": {"bar": "missed, with an error in a change of 1.18 J/m², against a bar of 0.45 and 1.44 for predicting no change", "least_change_taken_as_resolved": "1.45 J/m²"}, "contact potential": {"bar": "missed, with an error in a change of 0.41 eV, against a bar of 0.30 and 0.82 for predicting no change", "least_change_taken_as_resolved": "0.45 eV"}}}, "no_result": "The electrons did not reach self-consistency.", "run_times": ["structure search with the learned potential PET-MAD and D3 (228 atoms): 327 s on 16 vCPUs (Intel Xeon).", "r²SCAN+rVV10 relaxation of a slab in our DFT code, 4 runs (120 to 228 atoms): 556 to 4,548 s each on 16 vCPUs (AMD EPYC, Intel Xeon).", "r²SCAN+rVV10 relaxation of a slab in our DFT code, 2 runs (108 atoms): 47 to 50 s each on 16 vCPUs (AMD EPYC, Intel Xeon).", "r²SCAN+rVV10 single point of a slab in our DFT code, 2 runs (108 atoms): 45 to 130 s each on 16 vCPUs (AMD EPYC, Intel Xeon).", "r²SCAN+rVV10 single point of a slab in our DFT code, with no result: 4,569 s on 16 vCPUs (AMD EPYC).", "r²SCAN+rVV10 single point of a slab in our DFT code (228 atoms): 2,156 s on 60 vCPUs (Intel Xeon)."]}